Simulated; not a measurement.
{"formula": "Cs2PuO2Br4", "space_group": "P2_1/c", "property": "band gap", "method": {"name": "HSE06, without phonons or spin–orbit coupling", "program": "dft", "known_error": "We have no test on such magnets, and in our tests on four magnetic dioxides of actinides HSE06 missed the measured gap by 0.3 eV on average."}, "notes": ["The least direct gap is taken within one spin.", "Spin–orbit coupling, which is left out, splits a partly filled f shell, and may change this gap markedly.", "Coordinates of k are in the reciprocal axes of the conventional cell.", "The remaining notes are on the crystal's structure and ground state.", "A partly filled 5f shell has several states in r²SCAN, and a calculation can end in one that is up to 0.1 eV per atom above the lowest, with another gap and another ranking of the magnetic orders.", "r²SCAN puts the filled 5f levels of plutonium too high and the empty ones too low, so the real gap may be much wider than r²SCAN's, as it was by 1.5 to 2 eV in our tests of three dioxides.", "r²SCAN+rVV10 can choose the wrong magnetic order, or give one to a crystal that really has none."], "caution": "The crystal's structure or ground state is in some doubt; see the notes after the results.", "structure": {"cell": {"a": 6.307, "b": 9.667, "c": 9.916, "beta": 104.5}, "sites": [["Cs", "4e", 0.3213, 0.1153, 0.6597], ["Pu", "2a", 0, 0, 0], ["O", "4e", 0.2063, 0.1021, 0.9627], ["Br", "4e", 0.1588, 0.0622, 0.2841], ["Br", "4e", 0.2619, 0.7389, 0.5285]], "relaxed_in": "r²SCAN+rVV10", "starting_structure": "a guess, made by putting other elements into another crystal's structure, and relaxing or resizing it with learned potentials"}, "values": {"band_gap_eV": 2.16, "gap_type": "indirect, but nearly direct", "valence_top_at": "zone-boundary point k = (0.5, 0, 0)", "conduction_bottom_at": "Γ", "least_direct_gap_eV": 2.17, "least_direct_gap_at": "zone-boundary point k = (0.5, 0, 0)", "band_gap_with_spin_orbit_eV": null}, "ground_state": {"method": "r²SCAN+rVV10", "program": "dft", "energy_above_hull_meV_per_atom": 65, "band_gap_eV": 1.2, "band_gap_with_spin_orbit_eV": 1.12, "magnetic_order": "ferromagnetic", "kind_of_order_is_decided_in_this_method": false}, "notes_on_the_results": {"notes": ["Both edges belong to the majority spin.", "HSE06 with spin–orbit coupling isn't set up here for magnets. The change that the coupling makes in r²SCAN+rVV10 would leave a gap of 2.09 eV, but what it does to this partly filled shell there needn't hold in HSE06.", "The remaining notes are on the crystal's structure and ground state.", "The ground state's moments on plutonium are the spins alone, without the orbital moments that spin–orbit coupling brings. The real moments on plutonium, and their order, may be quite different, or they may vanish.", "The magnetic order is undecided, since the lowest states are too close to rank with confidence."]}, "run_times": {"this_property": ["HSE06 single point with band energies, 2 runs (18 atoms, 16 k-points, bands at 6 k-points, spin-polarised): 18 to 19 min each on 32 vCPUs (Intel Xeon).", "PBEsol+U single point, 2 runs (18 atoms, 6 k-points, spin-polarised): 17 to 45 s each on 4 vCPUs (Intel Xeon).", "PBEsol+U single point (18 atoms, 6 k-points, spin-polarised): 60 s on 16 vCPUs (Intel Xeon).", "PBEsol+U search for the lowest filling of the orbitals (18 atoms, 6 k-points, spin-polarised, light settings): 4.2 min on 4 vCPUs (Intel Xeon).", "Together these used 20 vCPU-hours."]}}